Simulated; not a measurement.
{"material": "amorphous Si₅₁B₃₆Y₁₃ oxide", "nominal_atomic_percent": {"B": 13.07, "O": 63.7, "Si": 18.51, "Y": 4.72}, "how_its_cells_were_made": "The learned potential PET-MAD-S 1.6 cooled 6 melts of about 101 atoms (starting temperature 3800 to 4400 K) at 100 to 120 K/ps, with its pressure corrected to DFT's, to 45% of their starting temperature, and then to 300 K in a few ps. VASP, in r²SCAN+rVV10 without spin, then relaxed each glass's atoms and volume at 0 K. Springs kept the hot anions from pairing. So fast a quench leaves more disorder than a real glass has, and the composition may really crystallise or unmix.", "cell": "Number 5 of 6. One cell's values scatter about the glass's.", "atoms_in_the_cell": {"B": 13, "O": 63, "Si": 18, "Y": 5}, "structure": {"method": "A learned potential's quench, last relaxed in r²SCAN+rVV10 by our DFT code.", "cubic_cell_side_angstrom": 11.128, "positions_angstrom": {"B": [[8.74, 0.29, 0.37], [2.15, 6.52, 6.87], [0.15, 0.32, 11.0], [5.68, 1.61, 4.02], [8.08, 6.74, 5.66], [7.07, 4.62, 9.48], [5.45, 5.23, 7.59], [4.02, 1.46, 5.93], [7.01, 8.48, 4.03], [10.8, 0.64, 3.59], [9.91, 9.96, 7.43], [1.68, 2.94, 8.94], [10.7, 0.47, 6.09]], "O": [[4.23, 4.97, 8.3], [4.46, 4.87, 10.9], [4.77, 2.63, 9.47], [4.56, 7.4, 9.97], [1.17, 9.23, 3.8], [9.23, 9.81, 8.67], [7.39, 3.49, 10.21], [3.13, 4.07, 4.47], [2.13, 5.4, 2.45], [5.67, 0.87, 2.86], [2.47, 6.58, 0.07], [9.44, 2.34, 9.1], [7.73, 9.6, 3.69], [4.91, 5.88, 3.94], [10.01, 9.02, 2.5], [3.64, 10.38, 3.55], [0.51, 3.45, 8.48], [7.0, 1.7, 8.31], [1.82, 2.91, 2.32], [9.81, 5.1, 8.85], [2.43, 10.35, 7.95], [10.75, 7.12, 4.25], [0.49, 4.19, 4.24], [3.31, 7.83, 3.4], [8.21, 10.44, 1.18], [1.16, 1.14, 0.24], [0.34, 0.8, 7.18], [11.07, 0.95, 4.89], [0.01, 9.32, 7.61], [5.84, 6.61, 7.63], [4.95, 10.09, 1.2], [2.39, 3.87, 9.68], [3.14, 6.28, 5.95], [6.77, 8.51, 9.25], [4.59, 8.88, 7.8], [8.88, 7.0, 6.75], [8.15, 5.47, 5.14], [7.2, 5.84, 9.97], [3.25, 0.9, 1.66], [0.77, 7.53, 1.82], [4.87, 1.61, 7.0], [0.69, 0.61, 2.69], [5.25, 4.7, 6.18], [7.8, 0.87, 10.66], [2.2, 1.73, 8.67], [7.32, 7.74, 5.11], [6.73, 2.29, 4.5], [0.32, 5.32, 0.35], [9.64, 10.74, 6.35], [1.04, 5.79, 7.07], [5.93, 8.22, 3.24], [6.61, 4.41, 8.12], [2.71, 1.14, 6.14], [2.98, 9.16, 5.7], [9.51, 0.36, 3.22], [4.78, 6.84, 1.43], [2.29, 7.63, 7.74], [10.61, 7.74, 9.7], [5.19, 0.09, 9.3], [9.5, 3.56, 6.74], [4.44, 1.61, 4.67], [10.02, 0.63, 0.32], [0.33, 10.34, 10.19]], "Si": [[10.03, 3.61, 8.25], [3.07, 9.01, 7.29], [1.74, 1.41, 1.77], [0.11, 8.16, 3.15], [10.75, 9.25, 9.22], [4.4, 11.1, 2.32], [4.11, 6.43, 0.05], [5.37, 1.45, 8.53], [4.06, 5.21, 5.14], [8.87, 10.11, 2.71], [4.73, 7.18, 3.0], [1.84, 4.11, 3.42], [2.76, 9.17, 4.11], [1.34, 6.14, 1.25], [1.93, 0.68, 7.47], [4.03, 4.04, 9.59], [5.44, 7.8, 8.65], [7.92, 2.12, 9.57]], "Y": [[10.51, 5.44, 5.52], [7.33, 3.61, 6.0], [0.74, 5.81, 9.46], [6.23, 10.12, 10.72], [8.52, 7.07, 8.85]]}}, "density": {"method": "The volume that VASP's r²SCAN+rVV10 gave after the learned potential's quench.", "known_error": "It was 4% from the measured density (root mean square) in 45 oxide glasses and dense films.", "g_per_cm3": 2.53}, "thermal_conductivity": {"method": "Calculated by the harmonic theory of Allen and Feldman, in r²SCAN+rVV10 without spin, by our plane-wave PAW DFT code. That relaxed the cell's atoms again at its volume, to 0.003 eV/Å, and found its force constants by perturbation theory, at 500 eV and Γ. They were interpolated to 4×4×4 wavevectors, with the long-ranged forces of the Born charges. A mode's diffusivity sums its couplings to the others by the heat flux, and we gave that sum's delta function a Gaussian's standard deviation of 1.6 meV, which is four spacings of the lower half of the modes. The modes have Bose–Einstein statistics, and the structure is frozen at every temperature. Anharmonicity, the long free paths of sound waves, any electrons' heat and a film's interfaces are left out.", "known_error": "It usually reads low, and it failed its check on films. For about 55 bulk oxide glasses at room temperature, it gave a median 0.8 of the measured value, and 0.65 to 1.1 for eight in ten. About a quarter of those were measured as diffusivities, which we multiplied by our own heat capacities. For 19 oxide and nitride films the median was 0.8 too, but that range was 0.5 to 1.6, and it predicted the changes between one laboratory's films no better than assuming none. In–Zn and In–Ga–Zn oxides read 0.45 to 0.75, and no oxide of Hf or Zr could be checked. Other temperatures are nearly unchecked, and the cold values can be much lower still, as Si₃N₄'s was at 100 K.", "at_300_k_w_per_m_k": 0.679, "along_x_y_and_z_at_300_k_w_per_m_k": [0.632, 0.668, 0.737], "by_temperature_w_per_m_k": {"100 K": 0.361, "150 K": 0.481, "200 K": 0.567, "250 K": 0.63, "300 K": 0.679, "400 K": 0.748, "500 K": 0.794, "600 K": 0.825}}, "dielectric_response": {"method": "Perturbation theory in r²SCAN+rVV10 by our DFT code, on a shifted 2×2×2 mesh, with the ions' part from the harmonic modes at Γ. One soft mode can dominate that part in a cell.", "known_error": "These weren't themselves checked against measurements. In 356 oxide cells both constants were a median 2% above those of a method in VASP, whose static constant erred by about 25% against measured oxides. That one was 1.6 to 1.8 times too high for five of nine films with much La or Zr, and only 0.4 to 0.6 of the four highest measured constants, those of Nb₂O₅, SrTa₂O₆, LaLuO₃ and a bismuth borate.", "electronic_dielectric_constant": 2.36, "static_dielectric_constant": 5.24, "mean_born_charges_e": {"B": 2.24, "O": -1.67, "Si": 3.27, "Y": 3.48}}, "run_times": ["r²SCAN+rVV10 relaxation, perturbation theory with a field and Allen–Feldman sums in our DFT code (99 atoms): 412 s on 16 vCPUs (AMD EPYC)."]}